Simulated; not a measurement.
{"property": "core-level binding energies and their shifts (XPS)", "surface": "Si₀.₅Ge₀.₅(100)-(2×1), with one Cl on each dimer atom", "species": "Hf(NMe2)4 (tetrakis(dimethylamido)hafnium), adsorbed whole. Its Hf is bonded to 1 Cl of the surface; 1 of its N is bonded to 1 Si of the surface.", "structure_from": "r²SCAN+rVV10 in our DFT code relaxed it, after a search with a learned potential. It's the lowest structure found in which the adsorbate stays whole, but the search also met a lower product of a reaction. In that functional it lies at -0.70 eV from the clean slab and the free adsorbate.", "series": ["Core levels after adsorption of compounds of Hf on Si₀.₅Ge₀.₅(100)-(2×1), with one Cl on each dimer atom, changing the ligands", "Core levels after adsorption of the compounds M(NMe2)4 on Si₀.₅Ge₀.₅(100)-(2×1), with one Cl on each dimer atom, changing the central atom M", "Core levels after adsorption of Hf(NMe2)4 on Si₀.₅Ge₀.₅(100), changing how the surface is ended"], "slab": "The slab was cut from the bulk crystal, with 7 atomic layers and an H-capped back. The lowest 2 layers and their H are held. Here its cell has 28 Si, 28 Ge, 40 H, 8 Cl, Hf, 8 C and 4 N in all, on 1.22 nm², which makes 0.82 of the added species per nm². The alloy is one random arrangement, with each layer half Ge and every dimer Si–Ge, whereas Ge gathers at a real face.", "definition": "A binding energy is the energy that takes one electron out of that atom's core shell, with the other electrons relaxed and the nuclei held, as in the main line of an X-ray photoelectron spectrum (XPS). It counts from the clean face's vacuum level, with the substrate's own lines held where they are on the clean face, as spectra are aligned in practice. A measured spectrum counts from the sample's Fermi level, and so lies several eV lower, so it's the distances between the lines here, the substrate's included, that compare with one. A shift is this line less the other, so that a positive one is a higher binding energy. Its initial-state part is the change in the depth of the shell's Kohn–Sham level without a hole, and its final-state part is the rest, which is negative where the hole is better screened. Satellites, multiplets and vibrations are left out.", "method": "Plane-wave PAW DFT in VASP 6.6.1, in r²SCAN, HSE06 and PBEsol, all on that one structure, with a cutoff of 450 eV, real-space projectors, Gaussian smearing of 0.05 eV, a shifted 2×2 mesh, and the Coulomb kernel cut off across the vacuum. The PAW files are Si_GW, Ge_d, H, Cl_GW, Hf_sv_GW, C and N_GW. Each energy is the difference of two self-consistent total energies, with and without the hole (ΔSCF). The hole is spherical and has no spin, and the rest of the core is frozen. The runs have no spin. The electron leaves the slab. Our own classical correction turns the thin slab, with a hole in every cell, into a thick solid with one hole. It treats the hole as a charge in a layered dielectric (after Komsa and Pasquarello, Phys. Rev. Lett. 110, 095505, 2013), whose permittivity is the slab's own answer to a field in r²SCAN. With a hole the bands' fillings are held, with few or no empty bands, so VASP's warnings of too few bands and of their order are expected. The energy is minimised until a step gains under 3 meV, or for at most 16 steps (twice, if those still gain over 30), in PBEsol from the ground state's orbitals, and then in each other functional from the last one's. That aims at the state which grows out of the ground state, though where the hole pulls an empty level down, electrons can drift into it. Ge's 3d shell is in the valence, so a hole in its 3p shell stands in for one in 3d. HSE06 took one point of that mesh, plus r²SCAN's change from there to the whole mesh. Charges are Bader's, from critic2, and count the hole's own. They're only a rough guide to a shift, since a hole makes its atom's basin swell, and the border between two atoms of one element moves easily. So a species' gain of Bader electrons overstates what the hole draws from the slab, most of all where its atom is bonded to the surface. A bond here is a distance within about 0.4 Å of the sum of two covalent radii.", "scale": "The calculation gives only differences, so each functional is made to match one measured line of each element, which no shift depends on: Hf 4f7/2 at 14.2 eV from the Fermi level in hafnium (as given by the X-Ray Data Booklet), with HSE06 made to match r²SCAN on HfCl4 gas instead; N 1s at 405.52 eV in NH3 gas (as given by Jana and Herbert, 2023); C 1s at 290.84 eV in CH4 gas (as given by Wang and Chong, 2025); Si 2p3/2 at 107.1 eV in SiH4 gas (our estimate from the 107.3 eV that Ozaki et al., 2016 give for Si 2p, which we take for the doublet's centre); Cl 2p3/2 at 207.39 eV in HCl gas (as given by Beach, 1985); Ge 3d5/2 at 36.85 eV in GeH4 gas (our estimate from the unresolved doublet's 36.9 eV in Perry and Jolly, 1973, on a later calibration). ", "known_errors": "Our lab check was on bare and ended faces of Si, Ge, diamond and SiC, small organic molecules on Si and Ge, and bare III–V faces. r²SCAN missed 31 measured shifts between two lines of one element in one sample by 0.12 eV on average, or 25% of their mean size (HSE06 by 0.12 eV and PBEsol by 0.14 eV), and by 0.6 at most, and had the right sign in 24 of the 25 of 0.2 eV or more. It missed 6 distances between lines of unlike elements by 0.17 eV on average, or 0.06% (HSE06 by 0.16 eV and PBEsol by 0.24 eV), and by 0.3 at most. In a change of those from one species or surface to another it missed by 0.23 eV, or 25% of the changes' mean size. That met our own marks. It had no case like this one, with such a species on this sort of substrate, so these values' errors may be larger. A transition metal's own line in a compound is less sure: r²SCAN missed 6 measured shifts of Ti, Cr, Fe and Co between gases by 0.45 eV on average, or 18% (HSE06 by 0.30 eV). The scale of Hf is set in a metallic crystal, and carries over to other materials less well. On such scales r²SCAN's binding energies of gases were off from measurements by -0.1 to +0.1 eV for Sn, -1.2 to -0.3 eV for Ti, -1.1 to -0.3 eV for Cr, +0.3 to +0.4 eV for Fe and +0.2 to +0.9 eV for Co (at most 0.3%), and no other element was tested. A distance between such a line and another element's has that error too, and shifts between like compounds should be surer. On the molecules by which we chose the PAW files, r²SCAN's shifts differed on average from those of all-electron PySCF, whose whole core relaxes, by 0.04 eV for Hf (2%; 3 molecules; 0.25 eV in the final-state part alone), 0.04 eV for N (1%; 8 molecules; 0.02 eV in the final-state part alone), 0.05 eV for C (1%; 10 molecules; 0.03 eV in the final-state part alone), 0.18 eV for Si (7%; 6 molecules; 0.11 eV in the final-state part alone), 0.09 eV for Cl (3%; 7 molecules; 0.03 eV in the final-state part alone) and 0.04 eV for Ge (1%; 5 molecules; 0.10 eV in the final-state part alone). In tests on a few insulators and semiconductors, a line moved by 0.03 eV on average and 0.16 at most with the holes twice as far apart, at the same coverage (21 holes, in PBEsol); by 0.03 eV on average and 0.10 at most with a thicker slab (9 holes, in PBEsol); by 0.01 eV on average and 0.08 at most with a finer k-mesh (15 holes, in PBEsol); by 0.03 eV on average and 0.13 at most with a cutoff of 600 eV and exact projectors (9 holes, in r²SCAN). Between our thin slabs of one compound, the distance of the substrate's own lines from each other varies by up to about 0.4 eV (0.7 in SrTiO₃). No shift of a surface species from a free molecule was checked against measurements, and such a one also has the error of the face's vacuum level. The lines are for this coverage, and include the field of the species in the other cells. In three PBEsol tests outside metals, a quarter of the coverage moved a line by 0.14 to 0.37 eV, or 14 to 27% of the species' change to the vacuum level. A line also depends on its structure: bonds 0.02 Å shorter moved one molecule's Hf 4f by 0.22 eV.", "substrate": {"about": "Its own lines are of a hole on one atom near the clean slab's middle, which is only 6 Å under its outermost atoms, moved by their initial-state shifts to the mean of that element's atoms there.", "binding_energy_eV": {"Si 2p3/2": {"r²SCAN": 105.31, "HSE06": 105.43, "PBEsol": 105.36}, "Ge 3d5/2": {"r²SCAN": 34.98, "HSE06": 35.11, "PBEsol": 34.96}}, "standard_deviation_of_those_atoms'_levels_in_r²SCAN_eV": {"Si": 0.14, "Ge": 0.1}, "electronic_permittivity_in_the_slab's_middle_in_r²SCAN": 12.5, "change_of_the_vacuum_level_from_the_clean_face's_in_r²SCAN_eV": -1.18}, "lines": [{"line": "Hf 4f7/2", "atom": "Hf1", "which_is": "Hf in Hf(NMe2)4, bonded to 4 N, and to Cl of the surface", "atoms_like_it_with_itself": 1, "bond_lengths_ang": {"N": [2.0, 2.03, 2.05, 2.32], "surface Cl": [2.77]}, "height_over_the_clean_face's_outermost_heavy_atom_ang": 1.7, "binding_energy_eV": {"r²SCAN": 21.1, "HSE06": 21.1, "PBEsol": 20.74}, "shifts": [{"from": "free Hf(NMe2)4's Hf bonded to 4 N", "eV": {"r²SCAN": 0.9, "HSE06": 0.92, "PBEsol": 0.83}, "initial-state_part_in_r²SCAN_eV": 2.11, "final-state_part_in_r²SCAN_eV": -1.21}], "in_r²SCAN": {"bader_charge_without_and_with_the_hole_e": [2.32, 2.3], "species'_gain_of_bader_electrons_with_the_hole": 0.2, "correction_for_the_hole's_images_already_included_eV": 3.29}}, {"line": "N 1s", "atom": "N2", "which_is": "N in Hf(NMe2)4, bonded to 2 C and Hf, and to Si of the surface", "atoms_like_it_with_itself": 1, "bond_lengths_ang": {"C": [1.48, 1.49], "Hf": [2.32], "surface Si": [1.88]}, "height_over_the_clean_face's_outermost_heavy_atom_ang": 0.1, "binding_energy_eV": {"r²SCAN": 404.66, "HSE06": 404.77, "PBEsol": 404.7}, "shifts": [{"from": "free Hf(NMe2)4's N bonded to 2 C and Hf", "eV": {"r²SCAN": 1.7, "HSE06": 1.77, "PBEsol": 1.57}, "initial-state_part_in_r²SCAN_eV": 3.35, "final-state_part_in_r²SCAN_eV": -1.65}], "in_r²SCAN": {"bader_charge_without_and_with_the_hole_e": [-1.49, -1.32], "species'_gain_of_bader_electrons_with_the_hole": 0.22, "correction_for_the_hole's_images_already_included_eV": 2.96}}, {"line": "C 1s", "atom": "C3", "which_is": "C in Hf(NMe2)4, bonded to 3 H and N", "atoms_like_it_with_itself": 6, "bond_lengths_ang": {"H": [1.09, 1.1, 1.1], "N": [1.45]}, "height_over_the_clean_face's_outermost_heavy_atom_ang": 3.7, "binding_energy_eV": {"r²SCAN": 291.03, "HSE06": 291.04, "PBEsol": 290.98}, "shifts": [{"from": "free Hf(NMe2)4's C bonded to 3 H and N (the mean of 8 such atoms, at 290.92 eV in r²SCAN, which lie from 290.85 to 290.98)", "eV": {"r²SCAN": 0.11, "HSE06": 0.1, "PBEsol": 0.09}, "initial-state_part_in_r²SCAN_eV": 1.19, "final-state_part_in_r²SCAN_eV": -1.08}], "in_r²SCAN": {"bader_charge_without_and_with_the_hole_e": [0.37, -0.78], "species'_gain_of_bader_electrons_with_the_hole": 0.13, "range_of_the_like_atoms'_initial-state_shifts_from_this_one_eV": [-0.19, 0.08], "correction_for_the_hole's_images_already_included_eV": 3.5}}, {"line": "C 1s", "atom": "C4", "which_is": "C in Hf(NMe2)4, bonded to 3 H and N", "atoms_like_it_with_itself": 2, "bond_lengths_ang": {"H": [1.09, 1.09, 1.1], "N": [1.49]}, "height_over_the_clean_face's_outermost_heavy_atom_ang": 0.5, "binding_energy_eV": {"r²SCAN": 291.08, "HSE06": 291.12, "PBEsol": 290.93}, "shifts": [{"from": "free Hf(NMe2)4's C bonded to 3 H and N (the mean of 8 such atoms, at 290.92 eV in r²SCAN, which lie from 290.85 to 290.98)", "eV": {"r²SCAN": 0.16, "HSE06": 0.18, "PBEsol": 0.04}, "initial-state_part_in_r²SCAN_eV": 1.91, "final-state_part_in_r²SCAN_eV": -1.75}], "in_r²SCAN": {"bader_charge_without_and_with_the_hole_e": [0.29, -0.82], "species'_gain_of_bader_electrons_with_the_hole": 0.17, "range_of_the_like_atoms'_initial-state_shifts_from_this_one_eV": [0.0, 0.18], "correction_for_the_hole's_images_already_included_eV": 2.99}}, {"line": "N 1s", "atom": "N5", "which_is": "N in Hf(NMe2)4, bonded to 2 C and Hf", "atoms_like_it_with_itself": 3, "bond_lengths_ang": {"C": [1.44, 1.45], "Hf": [2.0]}, "height_over_the_clean_face's_outermost_heavy_atom_ang": 2.3, "binding_energy_eV": {"r²SCAN": 403.14, "HSE06": 403.19, "PBEsol": 403.29}, "shifts": [{"from": "free Hf(NMe2)4's N bonded to 2 C and Hf", "eV": {"r²SCAN": 0.19, "HSE06": 0.19, "PBEsol": 0.16}, "initial-state_part_in_r²SCAN_eV": 1.38, "final-state_part_in_r²SCAN_eV": -1.19}], "in_r²SCAN": {"bader_charge_without_and_with_the_hole_e": [-1.31, -1.2], "species'_gain_of_bader_electrons_with_the_hole": 0.13, "range_of_the_like_atoms'_initial-state_shifts_from_this_one_eV": [-0.01, 0.07], "correction_for_the_hole's_images_already_included_eV": 3.32}}, {"line": "Si 2p3/2", "atom": "Si6", "which_is": "surface Si bonded to Cl, Si and 2 Ge, and to N of the species", "atoms_like_it_with_itself": 1, "bond_lengths_ang": {"Cl": [2.35], "Si": [2.41], "Ge": [2.46, 2.62], "species N": [1.88]}, "height_over_the_clean_face's_outermost_heavy_atom_ang": -1.7, "doubt": "Its energy was slow to settle, probably as electrons drifted into a level that the hole pulls down. So every functional's value may include some or all of that transfer, and a measured line may be split, or lie higher. ", "binding_energy_eV": {"r²SCAN": 106.5, "HSE06": 106.73, "PBEsol": 106.41}, "shifts": [{"from": "the substrate's own line", "eV": {"r²SCAN": 1.19, "HSE06": 1.3, "PBEsol": 1.05}, "initial-state_part_in_r²SCAN_eV": 1.04, "final-state_part_in_r²SCAN_eV": 0.15}], "in_r²SCAN": {"bader_charge_without_and_with_the_hole_e": [1.19, 0.24], "correction_for_the_hole's_images_already_included_eV": 2.8}}, {"line": "Cl 2p3/2", "atom": "Cl7", "which_is": "surface Cl bonded to Si, and to Hf of the species", "atoms_like_it_with_itself": 1, "bond_lengths_ang": {"Si": [2.35], "species Hf": [2.77]}, "height_over_the_clean_face's_outermost_heavy_atom_ang": -0.9, "binding_energy_eV": {"r²SCAN": 204.33, "HSE06": 204.34, "PBEsol": 204.26}, "in_r²SCAN": {"bader_charge_without_and_with_the_hole_e": [-0.74, -0.07], "correction_for_the_hole's_images_already_included_eV": 2.88}}], "agreement_of_the_functionals": {"shifts_whose_sign_they_agree_on": 4, "shifts_whose_sign_they_disagree_on": 0, "other_shifts_within_0.1_eV_of_zero_in_one_or_more": 2, "their_mean_span": "0.12 eV, or 17% of the shifts' mean size"}, "clean_face's_top_atoms'_binding_energies_in_r²SCAN_eV": ["Cl bonded to Ge, 0.1 Å deep: 204.16", "Si bonded to Cl and 3 Ge, 2.0 Å deep: 106.12", "Cl bonded to Si, 0.1 Å deep: 204.76", "Si bonded to Cl, Si and 2 Ge, 2.1 Å deep: 106.08", "Si bonded to Cl, 2 Si and Ge, 2.1 Å deep: 106.07"], "structure": {"about": "In Å, with z along the outward normal. The atoms with lines are numbered, and the rest of the species and the slab's nearest atoms follow.", "cell_ang": [[11.067, 0.0, 0.0], [0.0, 11.067, 0.0], [0.0, 0.0, 27.0]], "atoms": ["Hf1 0.00 0.00 0.00", "N2 0.93 -1.43 -1.58", "C3 -0.26 -2.35 1.99", "C4 0.41 -2.77 -1.20", "N5 -1.91 0.00 0.59", "Si6 0.68 -1.15 -3.41", "Cl7 -0.73 0.55 -2.62", "C 2.32 -1.16 -1.15", "H 2.64 -1.86 -0.39", "H 3.03 -1.22 -1.97", "H 2.41 -0.12 -0.78", "H 0.52 -3.50 -2.01", "H -0.66 -2.70 -0.98", "H 0.94 -3.15 -0.33", "C 1.87 -1.31 2.16", "N 0.59 -1.30 1.47", "H 2.40 -2.26 2.02", "H 2.52 -0.51 1.80", "H 1.73 -1.17 3.24", "H -1.23 -2.36 1.50", "H -0.42 -2.23 3.07", "H 0.20 -3.35 1.85", "C 2.16 2.04 1.14", "N 0.82 1.73 0.67", "C -0.10 2.78 1.10", "H 2.89 1.32 0.78", "H 2.20 2.06 2.23", "H 2.47 3.03 0.78", "H -0.15 2.85 2.20", "H 0.24 3.76 0.73", "H -1.10 2.62 0.71", "C -3.07 -0.51 -0.10", "C -2.23 0.39 1.95", "H -2.83 -0.75 -1.14", "H -3.45 -1.43 0.37", "H -3.87 0.23 -0.11", "H -1.33 0.69 2.50", "H -2.94 1.24 1.96", "H -2.70 -0.44 2.50", "Si 1.63 0.43 -4.97", "Ge -1.05 -2.22 -4.80", "Cl 5.57 -0.92 -1.90", "Cl -2.84 -3.85 -1.77", "Ge 2.44 -3.05 -3.83", "Cl 2.97 2.17 -1.91", "Cl 0.16 -6.43 -1.86", "Cl 3.33 -4.02 -2.05", "Cl -2.93 2.51 -1.60", "Si 5.19 -0.33 -3.83", "Si -0.32 -5.91 -3.79", "Ge -2.09 -4.19 -3.79", "Ge 3.50 1.46 -3.90", "Ge -3.16 2.62 -3.77", "Ge 1.50 -4.94 -5.01", "Ge 4.31 -2.15 -5.10"]}, "run_times": ["the ground state of a slab in VASP, in PBEsol and then r²SCAN, with its answer to a field (117 atoms): 3,328 s on 16 vCPUs (Intel Xeon).", "the ground state of a slab in VASP, in PBEsol and then r²SCAN and then HSE06 (117 atoms): 2,964 s on 16 vCPUs (AMD EPYC).", "a core hole of a slab in VASP, in PBEsol and then r²SCAN, 7 runs (117 atoms): 543 to 911 s each on 16 vCPUs (AMD EPYC, Intel Xeon).", "a core hole of a slab in VASP, in PBEsol and then r²SCAN and then HSE06, 7 runs (117 atoms): 1,274 to 2,582 s each on 16 vCPUs (AMD EPYC, Intel Xeon)."]}